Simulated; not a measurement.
{"formula": "Cr4SnS8", "space_group": "F-43m", "property": "band gap and magnetic moments under pressure", "method": {"name": "r²SCAN, from cells of slightly less and more volume with the shape and atoms relaxed, at 0 K", "program": "dft", "known_error": "In our tests of r²SCAN on nine mostly stiff crystals without moments, the gap's dE/d ln V was on average 1.0 eV from the measured one and its dE/dP 7 meV per GPa, though a soft crystal's error per GPa can be many times that, and those tests say nothing of a magnet's slopes."}, "notes": ["The slopes leave out spin–orbit coupling, which can change them.", "The remaining notes are on the crystal's structure and ground state.", "r²SCAN can choose the wrong magnetic order, or give one to a crystal that really has none."], "caution": "Some of these results are doubtful; see the notes after them.", "values": {"gap_slope_with_pressure_meV_per_GPa": 1.0, "gap_slope_with_log_volume_eV": -0.06, "least_direct_gap_slope_with_log_volume_eV": -0.37, "log_moment_slope_with_log_volume": 0.4, "hydrostatic_bulk_modulus_GPa": 60.0}, "structure": {"cell": {"a": 10.074}, "sites": [["Cr", "16e", 0.3849, 0.3849, 0.3849], ["Sn", "4a", 0, 0, 0], ["S", "16e", 0.1388, 0.1388, 0.1388], ["S", "16e", 0.6169, 0.6169, 0.6169]], "relaxed_in": "r²SCAN", "starting_structure": "a calculated one from the Alexandria database"}, "ground_state": {"method": "r²SCAN", "program": "dft", "energy_above_hull_meV_per_atom": 16, "band_gap_eV": 0.34, "band_gap_with_spin_orbit_eV": 0.34, "magnetic_order": "antiferromagnetic"}, "notes_on_the_results": {"notes": ["With 1% less and more volume (steps of 0.01 in ln V), and the shape and atoms relaxed, in the same magnetic order, the pressure changes by +0.61 and −0.59 GPa, which is a bulk modulus of 60.0 GPa.", "The r²SCAN gap changes by 0 meV when squeezed and by −1 meV when stretched, so dE/d ln V is −0.06 eV and dE/dP is 1.0 meV per GPa.", "The least direct gap changes by +4 meV when squeezed and by −4 meV when stretched, so its dE/d ln V is −0.37 eV and its dE/dP is 6.1 meV per GPa.", "The integral of the spin density's size, which is 1.01 μB per atom, changes by −0.40% when squeezed and by +0.40% when stretched, so d ln m/d ln V is 0.40.", "A slope of under 1 eV in the volume is within the method's error, so even its sign is unsure.", "The remaining notes are on the crystal's structure and ground state.", "In its magnetic order, a distortion strains the crystal by up to 0.7% and shifts atoms by up to 0.06 Å, which is averaged out in the structure that is given.", "Without a U, the gap in r²SCAN of a compound with moments on an open d shell can be several times too narrow."]}, "run_times": {"this_property": ["r²SCAN relaxation in a fixed cell, 5 runs (26 atoms, 108 k-points, spin-polarised): from 22 s (1 step) to 94 s (5 steps) on 16 vCPUs (Intel Xeon), summing to 4.6 min.", "r²SCAN single point with band energies, 3 runs (26 atoms, 108 k-points, bands at 10 k-points, spin-polarised): 23 to 31 s each on 16 vCPUs (Intel Xeon), summing to 79 s.", "Together these used 94 vCPU-minutes."]}}